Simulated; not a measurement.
{"title": "N₂H₄(g) + Cl* → N₂H₃* + HCl(g), at a surface Ga atom on GaN(10-10)", "sort": "exchange with a surface group", "process": "epitaxy on GaN from the vapour, or its doping, pretreatment or contamination", "equation": "N₂H₄(g) + Cl* → N₂H₃* + HCl(g)", "surface": "GaN(10-10): the unreconstructed m-plane. It is clean but for the reacting site. The site is two bonded surface atoms (Ga and N), of which the first bears Cl and the second H. The step takes place at the first of those two atoms. In the equation, * marks a group on the surface.", "molecules": ["hydrazine"], "series": [{"series": "exchange with a surface group, as the reaction changes (crystal: GaN; face: (10-10); cover of the other sites: none; other atom's group: H; at a surface Ga atom)", "what_changes": "the reaction", "here": "N₂H₄(g) + Cl* → N₂H₃* + HCl(g)"}, {"series": "exchange with a surface group, as the face changes (reaction: N₂H₄(g) + Cl* → N₂H₃* + HCl(g); crystal: GaN; cover of the other sites: none; other atom's group: H; at a surface Ga atom)", "what_changes": "the face", "here": "(10-10)"}], "method": {"slab": "The slab has 6 atomic layers, and was built at the bulk's r²SCAN+rVV10 lattice constants. Its lowest two layers are held, as is the underside's ending of H. The top's reconstruction and cover were chosen, and weren't tested against others. For this record DFT relaxed all but the 48 held atoms of the slab's 114 (Ga₄₈N₄₈H₁₇Cl), in a periodic cell of 12.71 by 10.35 Å at 90° (1.32 nm²) that is 22.5 Å high.", "dft": "Plane-wave PAW DFT in our DFT code, with a cutoff of 510 eV (around which the plane waves fade out), a 2×2 mesh of k-points shifted from Γ by 0.5 and 0.5 of a step, Gaussian smearing of 0.02 eV and a dipole correction. Each gas is one molecule in a box, at the same cutoff. Structures were converged on r²SCAN+rVV10's own forces, to 0.03 eV/Å unless a doubt says otherwise, by our optimiser, in which a learned potential only chooses the next point. Each energy is then a single point with a search for lower electronic states, magnetic ones included. The values in HSE06-D3(BJ), rev-vdW-DF2, RPBE and ωB97M-V are such single points on r²SCAN+rVV10's structures, and not those methods' own minima or saddles. RPBE has no dispersion term, so can put a state that dispersion binds, as it does a large adsorbed molecule, far too high.", "search": "Paths were searched with the potential PET-MAD (PET-MAD-S 1.6, learned from r²SCAN without spin), with D3(BJ) added. From 1 choice of reacting atoms it relaxed 336 poses with the bonds half made, tried to climb from 56 of them to saddles, and drove the bonds from 78 other starts, and found 2 paths, repeats included. 2 of the lowest paths were then tried in DFT. The record gives one that runs downhill from the gas if there is one, and otherwise the lowest, preferring those without side reactions. Each saddle has a negative curvature in DFT, and was followed down on both sides. A lower path, or another reaction altogether, may exist. Any barrier between the gas and the path's start wasn't searched for in DFT.", "zero_point_terms": "They are harmonic, from the vibrations of 12 atoms at and around the reacting bonds, with all the others held. Each is for r²SCAN+rVV10's own states, and needn't suit a method whose value is between others.", "warnings": "The optimiser's points go through the program's interface for dynamics, which can warn of a trajectory's energy whenever the search jumps to an unrelated structure. A real change of electronic state at a given structure shows against its single point, and is then listed as a doubt."}, "known_errors": ["This sort of step hasn't been checked against measurements. Where 17 of our saddles' energies from the gas were set against experiments, mostly for small molecules on silicon and metals, r²SCAN+rVV10 was off by 0.38 eV on average (70% of their mean size), and too low in 16. On the same structures the error was 0.30 eV (55%) in rev-vdW-DF2, 0.28 eV (51%) in RPBE.", "In 94 random steps of this kind, a second search with two to four times the tries found a path more than 0.1 eV lower, or one with no barrier, in 6, where barriers averaged 1.0 eV. Six slower ones hadn't ended, and neither search can find a mechanism that wasn't among its routes.", "On our structures, mostly of non-metals, VASP's single points repeated 133 of r²SCAN+rVV10's barriers to 0.008 eV on average (1% of their mean size), and 159 reaction energies to 0.012 eV (1%). A finer k-mesh moved such values by under 0.01 eV on average (under 1%), and by 0.17 eV at most.", "Energies are electronic ones, extrapolated to no smearing, with no zero-point, thermal or entropy terms and no spin–orbit coupling. They hold for this slab and coverage, and the slab's size wasn't varied for this case."], "doubts": ["Some of these results are doubtful; see the notes after them."], "reacting_bonds": {"site_and_mechanism": "the molecule's H atom bonds to the surface group's Cl atom, and the rest of the molecule stays on the surface", "bonds_to_form": ["H117–Cl114"], "bonds_to_break": ["N116–H117"], "pairs_that_the_search_drew_together": ["N116–Ga2"], "bonds_free_to_break_or_stay": ["Ga2–Cl114"]}, "outcome": "Three saddles were found on the path. After that the atoms had to be dragged into the product's bonding, and fell out of it when they were let go, so the path's end is no minimum. The path's end lies 0.82 eV above saddle 3, so the whole step needs more than its barrier. The path's largest rise is from intermediate 1 to the products apart.", "values": [{"quantity": "barrier, for a part of the step", "definition": "The energy of saddle 3 less that of intermediate 1. It's the path's largest rise from a minimum to a later saddle.", "eV": null}, {"quantity": "saddle's energy from the gas, for a part of the step", "definition": "The energy of saddle 3 less that of the reactants apart. It's negative where the saddle lies below the gas's level.", "eV": null}, {"quantity": "largest rise", "definition": "Each method's own largest rise from one state to a later one, between the reactants and the products, among the states that it calculated. In r²SCAN+rVV10 it's from intermediate 1 to the products apart.", "eV": {"r²SCAN+rVV10": 2.77, "HSE06-D3(BJ)": 2.83, "rev-vdW-DF2": 2.56, "RPBE": 2.09, "ωB97M-V": 2.77}, "agreement": "The slab's 4 methods with dispersion span 0.27 eV, or 10% of r²SCAN+rVV10's value.", "zero_point_term_to_add_eV": {"r²SCAN+rVV10": -0.17}}, {"quantity": "adsorption energy", "definition": "The energy of intermediate 1 less that of the reactants apart. It's negative where the gas binds, before it reacts. Only places near the reacting sites were searched.", "eV": {"r²SCAN+rVV10": -2.37, "HSE06-D3(BJ)": -2.29, "rev-vdW-DF2": -2.18, "RPBE": -1.39, "ωB97M-V": -2.31}, "agreement": "The slab's 4 methods with dispersion agree on the sign, and span 0.19 eV, or 8% of r²SCAN+rVV10's value. RPBE, without dispersion, has the same sign as r²SCAN+rVV10.", "zero_point_term_to_add_eV": {"r²SCAN+rVV10": 0.08}}, {"quantity": "reaction energy", "definition": "The energy of the products apart less that of the reactants apart. It's negative where the step releases energy. The surface after was relaxed from this path's end, and may not be in its lowest form.", "eV": {"r²SCAN+rVV10": 0.4, "HSE06-D3(BJ)": 0.54, "rev-vdW-DF2": 0.38, "RPBE": 0.7, "ωB97M-V": 0.46}, "agreement": "The slab's 4 methods with dispersion agree on the sign, and span 0.16 eV, or 40% of r²SCAN+rVV10's value. RPBE, without dispersion, has the same sign as r²SCAN+rVV10.", "zero_point_term_to_add_eV": {"r²SCAN+rVV10": -0.09}}, {"quantity": "reaction energy to the lowest product found", "definition": "The same equation's energy, to the lowest product of a separate search over sites and conformers, which a learned potential proposed and DFT relaxed. No path to that product was calculated. This case's series take this value. In it Ga2 is bonded to N22, N116, N23 and N6; N116 is bonded to H118, N115 and Ga2. It's also held by Ga1–N115.", "eV": {"r²SCAN+rVV10": 0.02, "HSE06-D3(BJ)": 0.13, "rev-vdW-DF2": 0.01, "RPBE": 0.35, "ωB97M-V": 0.04}, "agreement": "The slab's 4 methods with dispersion agree on the sign, and span 0.12 eV."}], "notes": ["Where two minima follow each other on the path, the saddle between them wasn't located. They can differ in conformation or in bonding.", "No rate is given, since the barrier or the vibrations that were calculated don't support one."], "states": {"about": "All of these are r²SCAN+rVV10's, unless a key names another method. An atom's number is its place in the cell, and a bonded neighbour is any atom within about 1.3 times the sum of the covalent radii, which at a saddle can be a mere contact. Energies count from the surface before the step, with any arriving gas far away. An imaginary wavenumber is from DFT's curvature along a direction that the optimiser's model gave, so its size is a lower limit. Stiff vibrations are the harmonic ones above 1300 cm⁻¹, of the atoms around the reacting bonds alone. A slab's gap and edges are those of the whole thin slab at its k-points, surface states and underside included, so they aren't the material's own. Those points omit Γ, so they can overstate even the slab's gap, and serve only to compare states. Where a molecule has no bound empty level, its LUMO is a state of its box. The dipole is the whole cell's, and is positive where its positive end is on top.", "in_order": [{"state": "the surface before the step", "is": "a minimum", "lengths_Å": {"Ga2–Cl114": 2.17}, "stiff_vibrations_per_cm": [3446], "bonded_neighbours_Å": {"Ga2": "N22 1.94, N23 1.94, N6 1.95, Cl114 2.17", "Cl114": "Ga2 2.17"}, "bader_charges_e": {"Ga2": 1.69, "Cl114": -0.64}, "gap_eV": {"r²SCAN+rVV10": 2.65, "HSE06-D3(BJ)": 3.49}, "band_edges_from_the_vacuum_eV": {"r²SCAN+rVV10": {"highest_filled": -6.19, "lowest_empty": -3.54}, "HSE06-D3(BJ)": {"highest_filled": -6.63, "lowest_empty": -3.14}}, "dipole_e_Å": -0.11}, {"state": "the arriving gas", "is": "a molecule of N₂H₄", "lengths_Å": {"N116–H117": 1.01}, "stiff_vibrations_per_cm": [1306, 1338, 1673, 1688, 3439, 3452, 3548, 3554], "bonded_neighbours_Å": {"N116": "H117 1.01, H118 1.02, N115 1.43", "H117": "N116 1.01"}, "bader_charges_e": {"N116": -0.69, "H117": 0.35}, "homo_lumo_gap_eV": {"r²SCAN+rVV10": 5.76, "HSE06-D3(BJ)": 6.3}}, {"state": "the path's start", "is": "a minimum", "energy_eV": -1.91, "lengths_Å": {"H117–Cl114": 6.51, "N116–H117": 1.05, "N116–Ga2": 6.49, "Ga2–Cl114": 2.18}, "stiff_vibrations_per_cm": [1466, 1633, 1680, 2903, 3385, 3447, 3476, 3489], "bonded_neighbours_Å": {"Ga2": "N22 1.93, N23 1.93, N6 1.95, Cl114 2.18", "Cl114": "Ga2 2.18", "N116": "H118 1.02, H117 1.05, N115 1.45, Ga4 2.05", "H117": "N116 1.05"}, "bader_charges_e": {"Ga2": 1.69, "Cl114": -0.65, "N116": -0.84, "H117": 0.48, "sum over the atoms from the gas": 0.12}, "gap_eV": {"r²SCAN+rVV10": 2.56, "HSE06-D3(BJ)": 3.41}, "dipole_e_Å": 0.16, "other_bonds_since_the_reactants": "Ga4–N116 formed"}, {"state": "saddle 1", "is": "a saddle", "energy_eV": -1.78, "lengths_Å": {"H117–Cl114": 6.12, "N116–H117": 1.06, "N116–Ga2": 6.11, "Ga2–Cl114": 2.18}, "angles_deg": {"N116–H117–Cl114": 63, "Ga2–Cl114–H117": 88}, "imaginary_wavenumber_per_cm": 612, "bonded_neighbours_Å": {"Ga2": "N22 1.93, N23 1.94, N6 1.95, Cl114 2.18", "Cl114": "Ga2 2.18", "N116": "H118 1.02, H117 1.06, N115 1.43, Ga4 2.08", "H117": "N116 1.06"}, "bader_charges_e": {"Ga2": 1.69, "Cl114": -0.66, "N116": -0.81, "H117": 0.48}, "gap_eV": {"r²SCAN+rVV10": 2.57, "HSE06-D3(BJ)": 3.42}, "dipole_e_Å": 0.35, "other_bonds_since_the_reactants": "Ga4–N116 formed"}, {"state": "intermediate 1", "is": "a minimum", "energy_eV": -2.37, "lengths_Å": {"H117–Cl114": 5.73, "N116–H117": 1.04, "N116–Ga2": 5.71, "Ga2–Cl114": 2.2}, "stiff_vibrations_per_cm": [1439, 1627, 1648, 2940, 2994, 3450, 3504, 3525], "bonded_neighbours_Å": {"Ga2": "N22 1.93, N23 1.94, N6 1.95, Cl114 2.20", "Cl114": "Ga2 2.20", "N116": "H118 1.01, H117 1.04, N115 1.47, Ga4 2.20", "H117": "N116 1.04"}, "bader_charges_e": {"Ga2": 1.68, "Cl114": -0.67, "N116": -0.8, "H117": 0.47}, "gap_eV": {"r²SCAN+rVV10": 2.58, "HSE06-D3(BJ)": 3.41}, "dipole_e_Å": 0.64, "other_bonds_since_the_reactants": "Ga1–N115 and Ga4–N116 formed"}, {"state": "saddle 2", "is": "a saddle", "energy_eV": -1.72, "lengths_Å": {"H117–Cl114": 4.9, "N116–H117": 1.05, "N116–Ga2": 5.95, "Ga2–Cl114": 3.18}, "angles_deg": {"N116–H117–Cl114": 89, "Ga2–Cl114–H117": 127}, "imaginary_wavenumber_per_cm": 53, "stiff_vibrations_per_cm": [1445, 1637, 1650, 2863, 2937, 3464, 3504, 3525], "bonded_neighbours_Å": {"Ga2": "N23 1.86, N22 1.89, N6 1.91", "Cl114": "Ga3 2.27", "N116": "H118 1.02, H117 1.05, N115 1.47, Ga4 2.17", "H117": "N116 1.05"}, "bader_charges_e": {"Ga2": 1.61, "Cl114": -0.68, "N116": -0.81, "H117": 0.48}, "gap_eV": {"r²SCAN+rVV10": 2.31, "HSE06-D3(BJ)": 3.15}, "dipole_e_Å": 0.69, "other_bonds_since_the_reactants": "Ga1–N115, Ga3–Cl114 and Ga4–N116 formed"}, {"state": "intermediate 2", "is": "a minimum", "energy_eV": -1.78, "lengths_Å": {"H117–Cl114": 3.71, "N116–H117": 1.05, "N116–Ga2": 5.99, "Ga2–Cl114": 4.23}, "other_bonds_since_the_reactants": "Ga1–N115, Ga3–Cl114 and Ga4–N116 formed"}, {"state": "saddle 3", "is": "a saddle", "energy_eV": -0.63, "lengths_Å": {"H117–Cl114": 2.47, "N116–H117": 1.02, "N116–Ga2": 4.68, "Ga2–Cl114": 6.15}, "angles_deg": {"N116–H117–Cl114": 120, "Ga2–Cl114–H117": 169}, "imaginary_wavenumber_per_cm": 251, "stiff_vibrations_per_cm": [1375, 1639, 1686, 3113, 3423, 3450, 3468, 3566], "bonded_neighbours_Å": {"Ga2": "N22 1.85, N23 1.86, N6 1.90", "Cl114": "Ga4 2.26", "N116": "H118 1.01, H117 1.02, N115 1.44, Ga1 2.29", "H117": "N116 1.02"}, "bader_charges_e": {"Ga2": 1.6, "Cl114": -0.68, "N116": -0.78, "H117": 0.42}, "gap_eV": {"r²SCAN+rVV10": 2.06, "HSE06-D3(BJ)": 2.89}, "dipole_e_Å": 0.58, "other_bonds_since_the_reactants": "Ga1–N115, Ga1–N116 and Ga4–Cl114 formed"}, {"state": "intermediate 3", "is": "a minimum", "energy_eV": -1.88, "lengths_Å": {"H117–Cl114": 3.48, "N116–H117": 1.05, "N116–Ga2": 3.02, "Ga2–Cl114": 6.25}, "other_bonds_since_the_reactants": "Ga1–N116, Ga2–N115 and Ga4–Cl114 formed"}, {"state": "the path's end", "is": "no minimum, but the point to which the atoms were dragged", "energy_eV": 0.19, "lengths_Å": {"H117–Cl114": 1.29, "N116–H117": 2.64, "N116–Ga2": 2.95, "Ga2–Cl114": 6.66}, "other_bonds_since_the_reactants": "Ga1–N116 and Ga2–N115 formed"}, {"state": "the surface after the step", "is": "a minimum", "lengths_Å": {"N116–Ga2": 2.93}, "stiff_vibrations_per_cm": [1475, 1645, 3295, 3446, 3455, 3487], "bonded_neighbours_Å": {"Ga2": "N22 1.90, N23 1.93, N6 1.94, N115 2.04", "N116": "H118 1.02, N115 1.48, Ga1 1.97"}, "bader_charges_e": {"Ga2": 1.66, "N116": -0.81}, "gap_eV": {"r²SCAN+rVV10": 2.29, "HSE06-D3(BJ)": 3.15}, "band_edges_from_the_vacuum_eV": {"r²SCAN+rVV10": {"highest_filled": -4.98, "lowest_empty": -2.7}, "HSE06-D3(BJ)": {"highest_filled": -5.46, "lowest_empty": -2.32}}, "dipole_e_Å": 0.55, "other_bonds_since_the_reactants": "Ga1–N116 and Ga2–N115 formed"}, {"state": "the leaving gas", "is": "a molecule of HCl", "lengths_Å": {"H117–Cl114": 1.28}, "stiff_vibrations_per_cm": [2976], "bonded_neighbours_Å": {"Cl114": "H117 1.28", "H117": "Cl114 1.28"}, "bader_charges_e": {"Cl114": -0.29, "H117": 0.29}, "homo_lumo_gap_eV": {"r²SCAN+rVV10": 7.77, "HSE06-D3(BJ)": 8.29}}]}, "structures": {"about": "Positions in Å of the reacting groups and the atoms that hold them, with the vacuum along +z. The slab is periodic in its plane, so two bonded atoms may be printed a cell apart. The minima and saddles are r²SCAN+rVV10's.", "the path's start": "Ga1 1.59 2.71 13.62; Ga2 4.76 2.56 13.93; Ga3 7.94 2.71 13.63; Ga4 -1.58 2.66 13.86; N6 4.77 4.51 13.85; N22 3.20 1.92 12.98; N23 6.33 1.92 13.00; Cl114 -8.02 2.10 16.06; N115 -0.16 1.58 16.30; N116 -1.43 1.60 15.60; H117 -1.61 0.63 15.27; H118 -2.14 1.82 16.30; H119 0.43 0.90 15.82; H120 0.27 2.50 16.20", "saddle 1": "Ga1 1.56 2.68 13.67; Ga2 4.75 2.56 13.93; Ga3 7.94 2.71 13.64; Ga4 -1.55 2.67 13.84; N6 4.76 4.51 13.85; N22 3.18 1.93 13.00; N23 6.33 1.93 13.01; Cl114 -8.09 2.11 16.06; N115 0.31 1.66 15.94; N116 -1.06 1.60 15.56; H117 -1.26 0.63 15.21; H118 -1.63 1.74 16.39; H119 0.89 0.87 15.68; H120 0.68 2.57 16.17", "saddle 2": "Ga1 1.50 2.67 13.80; Ga2 4.81 2.58 13.68; Ga3 7.90 2.68 13.94; Ga4 -1.55 2.66 13.80; N6 4.77 4.48 13.88; N22 3.15 1.93 13.07; N23 6.38 1.92 12.92; Cl114 -5.71 2.10 15.93; N115 0.71 1.62 15.53; N116 -0.76 1.61 15.52; H117 -1.08 0.64 15.28; H118 -1.10 1.86 16.44; H119 1.05 0.65 15.31; H120 1.03 1.88 16.46", "saddle 3": "Ga1 1.54 2.68 13.87; Ga2 4.75 2.61 13.58; Ga3 8.00 2.71 13.67; Ga4 -1.62 2.66 13.96; N6 4.77 4.49 13.87; N22 3.14 1.92 12.97; N23 6.37 1.92 13.01; Cl114 -2.34 1.97 15.99; N115 2.03 1.60 15.80; N116 0.75 2.26 15.98; H117 0.06 1.72 16.49; H118 0.89 3.17 16.41; H119 1.84 0.65 15.43; H120 2.56 1.52 16.66", "the surface after the step": "Ga1 1.69 2.65 13.95; Ga2 4.70 2.53 13.84; Ga3 7.95 2.72 13.63; Ga4 -1.55 2.72 13.66; N6 4.75 4.47 13.88; N22 3.17 1.92 12.89; N23 6.34 1.92 13.03; N115 3.88 1.82 15.58; N116 2.46 2.20 15.71; H118 2.50 3.12 16.16; H119 3.92 0.80 15.45; H120 4.34 1.99 16.47"}, "notes_on_the_results": {"doubts": ["Another proposed path, which might be lower, came to nothing in DFT. The path has a hump, at which no saddle was found.", "At saddle 3 none of the step's own bonds is clearly forming or breaking: each is either well beyond a bond's length or little changed by the unstable mode, in which H120 moves most. So it's either a very loose saddle or that of another motion on the way, such as a group's turning. Values that rest on it are this path's, and a better path may lie lower."]}, "run_times": ["relaxations with the learned potential PET-MAD and D3(BJ) (114 atoms): 39 s on 8 vCPUs (AMD EPYC).", "search for the step's paths with the learned potential PET-MAD and D3(BJ), 3 runs (120 atoms): 998 to 11,501 s each on 16 vCPUs (AMD EPYC).", "search for the lowest product with the learned potential PET-MAD and D3(BJ), 2 runs (120 atoms): 262 to 360 s each on 16 vCPUs (AMD EPYC, Intel Xeon).", "r²SCAN+rVV10 relaxation in our DFT code, with the learned potential PET-MAD choosing the steps, 10 runs (114 to 120 atoms): 61 to 170 s each on 16 vCPUs (AMD EPYC, Intel Xeon).", "r²SCAN+rVV10 single point in our DFT code, with a search for lower electronic states, 18 runs (114 to 120 atoms): 102 to 348 s each on 16 vCPUs (AMD EPYC, Intel Xeon, Intel Xeon 6975P-C).", "r²SCAN+rVV10 relaxation of a molecule in our DFT code, with the learned potential PET-MAD choosing the steps, 3 runs (2 to 6 atoms): 15 to 49 s each on 8 vCPUs (AMD EPYC, Intel Xeon).", "r²SCAN+rVV10 single point of a molecule in our DFT code, with a search for lower electronic states, 3 runs (2 to 6 atoms): 14 to 42 s each on 8 vCPUs (AMD EPYC, Intel Xeon).", "rev-vdW-DF2 single point of a molecule in our DFT code, with a search for lower electronic states, 3 runs (2 to 6 atoms): 9 to 24 s each on 8 vCPUs (AMD EPYC, Intel Xeon).", "RPBE single point of a molecule in our DFT code, with a search for lower electronic states, 3 runs (2 to 6 atoms): 6 to 14 s each on 8 vCPUs (AMD EPYC, Intel Xeon).", "HSE06-D3(BJ) single point of a molecule in our DFT code, with a search for lower electronic states, 3 runs (2 to 6 atoms): 14 to 34 s each on 8 vCPUs (AMD EPYC, Intel Xeon).", "ωB97M-V single point of a molecule in our DFT code, with a search for lower electronic states, 3 runs (2 to 6 atoms): 32 to 54 s each on 8 vCPUs (AMD EPYC, Intel Xeon).", "rev-vdW-DF2 single point in our DFT code, with a search for lower electronic states, 2 runs (114 to 118 atoms): 70 to 244 s each on 16 vCPUs (AMD EPYC, Intel Xeon).", "RPBE single point in our DFT code, with a search for lower electronic states, 2 runs (114 to 118 atoms): 67 to 144 s each on 16 vCPUs (AMD EPYC, Intel Xeon).", "HSE06-D3(BJ) single point in our DFT code, with a search for lower electronic states, 2 runs (114 to 118 atoms): 885 to 1,176 s each on 16 vCPUs (Intel Xeon).", "ωB97M-V single point in our DFT code, with a search for lower electronic states, 2 runs (114 to 118 atoms): 2,075 to 4,799 s each on 16 vCPUs (AMD EPYC, Intel Xeon).", "r²SCAN+rVV10 force constants by finite differences in our DFT code, 8 runs (114 to 120 atoms): 507 to 3,314 s each on 16 vCPUs (AMD EPYC, Intel Xeon).", "r²SCAN+rVV10 force constants by finite differences in our DFT code, 3 runs (2 to 6 atoms): 27 to 58 s each on 8 vCPUs (AMD EPYC, AMD EPYC 9755).", "r²SCAN+rVV10 search for saddles and their ends in our DFT code, with the learned potential PET-MAD choosing the steps (120 atoms): 6,965 s on 16 vCPUs (AMD EPYC).", "rev-vdW-DF2 single points on 6 structures in our DFT code, with a search for lower electronic states (120 atoms): 564 s on 16 vCPUs (Intel Xeon).", "RPBE single points on 6 structures in our DFT code, with a search for lower electronic states (120 atoms): 426 s on 16 vCPUs (AMD EPYC).", "HSE06-D3(BJ) single points on 6 structures in our DFT code, with a search for lower electronic states (120 atoms): 5,242 s on 16 vCPUs (Intel Xeon).", "ωB97M-V single points on 6 structures in our DFT code, with a search for lower electronic states (120 atoms): 16,951 s on 16 vCPUs (Intel Xeon)."]}